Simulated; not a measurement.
{"formula": "C16H8O10Sc2", "space_group": "I4_122", "property": "lattice thermal conductivity", "of": {"temperature_K": 300}, "method": {"name": "harmonic phonons by finite displacements in r²SCAN+rVV10", "program": "Our DFT code for the forces and phonopy 4.13 for the interpolation, with our own scripts for the force constants and sums", "known_error": "In our tests of r²SCAN, 11 of 136 crystals with a measured structure had an imaginary mode, and in 7 crystals whose lowest mode was at 20i to 73i cm⁻¹, VASP's lay within 9 cm⁻¹ of it."}, "notes": ["Wavevectors q are in the reciprocal axes of the conventional cell. After ≡ comes the shortest equivalent one.", "The remaining notes are on the crystal's structure and ground state.", "The gap in r²SCAN+rVV10 is typically 20 to 30% too narrow, by our tests."], "values": {"conductivity_W_per_m_K": null}, "structure": {"cell": {"a": 15.372, "c": 12.447}, "sites": [["Sc", "8e", 0.1836, 0.8164, 0], ["H", "8c", 0, 0, 0.1279], ["H", "8f", 0.693, 0.25, 0.125], ["H", "16g", 0.0636, 0.6245, 0.8254], ["C", "8c", 0, 0, 0.2148], ["C", "8c", 0, 0, 0.4407], ["C", "16g", 0.0365, 0.5689, 0.8669], ["C", "16g", 0.038, 0.5682, 0.9788], ["C", "16g", 0.082, 0.6403, 0.0377], ["O", "8f", 0.7555, 0.25, 0.125], ["O", "16g", 0.0995, 0.7087, 0.9862], ["O", "16g", 0.1006, 0.6277, 0.1352]], "relaxed_in": "r²SCAN+rVV10", "starting_structure": "a measured one from the Crystallography Open Database"}, "ground_state": {"method": "r²SCAN+rVV10", "program": "our DFT code", "energy_above_hull_meV_per_atom": 170, "magnetic_order": "none"}, "notes_on_the_results": {"notes": ["No conductivity was calculated, since the Boltzmann equation needs every phonon to be real.", "There are imaginary modes at 2 of the 2 wavevectors that were calculated. The lowest calculated mode is 69i cm⁻¹ at the zone-boundary point q = (0, 0, 1) ≡ (1, 0, 0). It has 64% of its kinetic energy on O, 16% on H and 14% on Sc. H moves furthest. So the crystal would distort at 0 K, unless zero-point motion prevents it. Heat can make such a structure stable, which harmonic phonons can't show."]}, "run_times": {"this_property": ["Our DFT code, r²SCAN+rVV10 single point, 89 runs: from 21 s (72 atoms, 16 k-points) to 2.5 min (144 atoms, 8 k-points) on 16 vCPUs, summing to 90 min.", "Our DFT code, r²SCAN DFPT permittivity and Born charges with their ground state (72 atoms, 2×2×2 k-mesh, further k-points of its own for the field's response): 78 s on 16 vCPUs (Intel Xeon).", "phonopy, phonon spectrum and thermal properties from given force constants (72 atoms): 52 s on 4 vCPUs (Intel Xeon).", "phonopy, phonon density of states from given force constants (72 atoms): 7 s on 4 vCPUs (Intel Xeon).", "Together these used 24 vCPU-hours."]}}